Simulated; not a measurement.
{"formula": "Hf3Ti3Al2", "space_group": "Pmmm", "property": "relaxed structure and formation energy", "method": {"name": "r²SCAN", "program": "dft", "known_error": "On alloys and other crystals with few anions or none in our tests, it missed measured formation enthalpies by 0.05 eV per atom and volumes by 1.5% on average. Its competing phases and elements may have used any of our builds. Put on one zero, their energies agreed within 0.13 meV per atom in nine of ten, but about one magnetic run in fifty ended in another state."}, "notes": ["A learned potential took the relaxation's first steps, and DFT finished it. No distortion of lower symmetry was looked for, except any that an order of spins or orbitals brings, so the crystal may be unstable against one.", "The values with spin–orbit coupling rest on a further run, with no atom moved and the spins started along c. All the others leave it out.", "The hull is built from a list of measured and predicted phases of these elements, in the same method. Most of those were relaxed by a learned potential and then loosely by DFT, which in a few left the potential's cell as it was.", "In our tests the cohesive energies of 22 transition metals missed by 0.4 eV per atom on average, and a compound carries its elements' errors in proportion.", "The states at the Fermi level are averaged over about 0.1 eV.", "A label such as Hf1 counts that element's sites, in the structure's order.", "The formation energy is relative to hcp Hf, ω-Ti (lower in r²SCAN than its usual form) and fcc Al.", "Our list of phases has no other structure of this formula, so none was compared."], "caution": "Some of these results are doubtful; see the notes after them.", "structure": {"cell": {"a": 4.22, "b": 4.204, "c": 8.316}, "sites": [["Hf", "1a", 0, 0, 0], ["Hf", "1c", 0, 0, 0.5], ["Hf", "1f", 0.5, 0.5, 0], ["Ti", "1h", 0.5, 0.5, 0.5], ["Ti", "2r", 0, 0.5, 0.2554], ["Al", "2s", 0.5, 0, 0.2543]], "relaxed_in": "r²SCAN", "before_relaxation": {"source": "a calculated one from the Alexandria database", "space_group": "Pmmm", "cell": {"a": 4.214, "b": 4.215, "c": 8.32}, "sites": [["Hf", "1a", 0, 0, 0], ["Hf", "1c", 0, 0, 0.5], ["Hf", "1f", 0.5, 0.5, 0], ["Ti", "1h", 0.5, 0.5, 0.5], ["Ti", "2r", 0, 0.5, 0.2555], ["Al", "2s", 0.5, 0, 0.2546]]}}, "values": {"formation_energy_eV_per_atom": -0.238, "energy_above_hull_meV_per_atom": 40, "cohesive_energy_eV_per_atom": 5.28, "band_gap_eV": 0.0, "states_at_fermi_level_per_eV_per_atom": 0.86, "unenhanced_sommerfeld_coefficient_mJ_per_K2_per_mol_of_atoms": 2.02, "density_g_per_cm3": 8.25, "volume_Å3_per_atom": 18.44, "magnetic_order": "antiferromagnetic", "kind_of_order_is_decided_in_this_method": true, "net_moment_μB_per_formula_unit": 0.0, "formation_energy_with_spin_orbit_eV_per_atom": -0.238, "band_gap_with_spin_orbit_eV": 0.0, "states_at_fermi_level_with_spin_orbit_per_eV_per_atom": 0.88, "dimensions_of_bonding": 3, "is_polar": false, "nearest_neighbours_Å": {"Hf–Ti": 2.93, "Ti–Al": 2.93, "Ti–Ti": 2.93, "Hf–Hf": 2.98}, "neighbours": {"Hf1": "4 Hf at 2.98 Å, 4 Al at 2.99 Å and 4 Ti at 2.99 Å [cuboctahedron]", "Hf2": "8 Ti (4 at 2.93 and 4 at 2.98 Å) and 4 Al at 2.94 Å [cuboctahedron]", "Hf3": "4 Hf at 2.98 Å, 4 Al at 2.98 Å and 4 Ti at 2.99 Å [cuboctahedron]", "Ti1": "4 Ti at 2.93 Å, 4 Al at 2.93 Å and 4 Hf at 2.98 Å [cuboctahedron]", "Ti2": "6 Hf (2 at 2.93 and 4 at 2.99 Å), 2 Ti at 2.93 Å and 4 Al at 2.98 Å [cuboctahedron]", "Al": "6 Ti (2 at 2.93 and 4 at 2.98 Å) and 6 Hf (2 at 2.94, 2 at 2.98 and 2 at 2.99 Å) [cuboctahedron]"}, "lowest_mixture_of_other_formulas": [{"formula": "Ti3Al", "space_group": "P6_3/mmc", "share_of_atoms": 0.5, "formation_energy_eV_per_atom": -0.296, "structure_is_from": "the Materials Project"}, {"formula": "Hf4Al3", "space_group": "P6/mmm", "share_of_atoms": 0.292, "formation_energy_eV_per_atom": -0.446, "structure_is_from": "the Materials Project"}, {"formula": "Hf", "share_of_atoms": 0.208}], "energy_above_that_mixture_meV_per_atom": 40}, "notes_on_the_results": {"notes": ["Only some starts reach its moments, and DFT often gives such a metal moments that the real one lacks, so this one's may not be real."]}, "run_times": {"relaxation_and_ground_state": ["The learned potential PET-MAD, first guess at the structure, which DFT may not use (8 atoms): 17 s on 4 vCPUs (AMD EPYC).", "r²SCAN single point, 21 runs (8 atoms): from 11 s (216 k-points, light settings) to 52 s (216 k-points, spin-polarised, light settings) on 4 vCPUs (Intel Xeon), summing to 11 min.", "r²SCAN single point, 15 runs (16 atoms, spin-polarised): from 12 s (144 k-points, light settings) to 43 s (300 k-points) on 16 vCPUs, summing to 5.4 min.", "r²SCAN relaxation, 3 runs: from 8 s (8 atoms, 280 k-points, 4 steps) to 54 s (16 atoms, 300 k-points, spin-polarised, 4 steps) on 16 vCPUs (AMD EPYC), summing to 74 s.", "r²SCAN single point with band energies (16 atoms, 300 k-points, bands at 158 k-points, spin-polarised): 56 s on 16 vCPUs (AMD EPYC).", "r²SCAN single point with density of states (16 atoms, 72 k-points, 576-point k-mesh for the density of states, spin-polarised): 43 s on 16 vCPUs (AMD EPYC).", "r²SCAN+SOC single point with density of states (16 atoms, 72 k-points, 576-point k-mesh for the density of states): 1.8 min on 16 vCPUs (AMD EPYC).", "Together these used 3.4 vCPU-hours."]}}